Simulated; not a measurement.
{"property": "core-level binding energies and their shifts (XPS)", "surface": "amorphous HfO₂ with 6.7 OH per nm²", "species": "SiMeCl3 (trichloro(methyl)silane), adsorbed whole. Its Si is bonded to 1 O of the surface; 2 of its Cl are each bonded to 1 Hf of the surface. It accepts 1 hydrogen bond. Within the slab 1 Hf–O and 1 O–H bonds opened and 1 O–H bond formed.", "structure_from": "r²SCAN+rVV10 in our DFT code relaxed it, after a search with a learned potential. It's the lowest structure found in which the adsorbate stays whole, but the search also met a lower product of a reaction. In that functional it lies at -1.12 eV from the clean slab and the free adsorbate.", "series": ["Core levels after adsorption of the methylchlorosilanes on amorphous HfO₂ with 6.7 OH per nm², changing the number of Cl", "Core levels after adsorption of SiMeCl3 on hydroxylated amorphous oxides, changing the oxide"], "slab": "The slab was cut from a glass that the learned potential PET-MAD-S 1.6 quenched from the melt, and that r²SCAN+rVV10 relaxed to zero stress. Its lower part is held, and carries three split water molecules. That potential placed the water, and annealed the slab, and r²SCAN+rVV10 then chose among several forms. Here its cell has 63 O, 28 Hf, 17 H, Si, C and 3 Cl in all, on 1.19 nm², which makes 0.84 of the added species per nm². This is one patch of 1.2 nm² of one glass, whose sites differ from each other and from other patches'.", "definition": "A binding energy is the energy that takes one electron out of that atom's core shell, with the other electrons relaxed and the nuclei held, as in the main line of an X-ray photoelectron spectrum (XPS). It counts from the clean face's vacuum level, with the substrate's own lines held where they are on the clean face, as spectra are aligned in practice. A measured spectrum counts from the sample's Fermi level, and so lies several eV lower, so it's the distances between the lines here, the substrate's included, that compare with one. A shift is this line less the other, so that a positive one is a higher binding energy. Its initial-state part is the change in the depth of the shell's Kohn–Sham level without a hole, and its final-state part is the rest, which is negative where the hole is better screened. Satellites, multiplets and vibrations are left out.", "method": "Plane-wave PAW DFT in VASP 6.6.1, in r²SCAN, HSE06 and PBEsol, all on that one structure, with a cutoff of 450 eV, real-space projectors, Gaussian smearing of 0.05 eV, the Γ point, and the Coulomb kernel cut off across the vacuum. The PAW files are O, Hf_sv_GW, H, Si_GW, C and Cl_GW. Each energy is the difference of two self-consistent total energies, with and without the hole (ΔSCF). The hole is spherical and has no spin, and the rest of the core is frozen. The runs have no spin. The electron leaves the slab. Our own classical correction turns the thin slab, with a hole in every cell, into a thick solid with one hole. It treats the hole as a charge in a layered dielectric (after Komsa and Pasquarello, Phys. Rev. Lett. 110, 095505, 2013), whose permittivity is the slab's own answer to a field in r²SCAN. With a hole the bands' fillings are held, with few or no empty bands, so VASP's warnings of too few bands and of their order are expected. The energy is minimised until a step gains under 3 meV, or for at most 16 steps (twice, if those still gain over 30), in PBEsol from the ground state's orbitals, and then in each other functional from the last one's. That aims at the state which grows out of the ground state, though where the hole pulls an empty level down, electrons can drift into it. Charges are Bader's, from critic2, and count the hole's own. They're only a rough guide to a shift, since a hole makes its atom's basin swell, and the border between two atoms of one element moves easily. So a species' gain of Bader electrons overstates what the hole draws from the slab, most of all where its atom is bonded to the surface. A bond here is a distance within about 0.4 Å of the sum of two covalent radii.", "scale": "The calculation gives only differences, so each functional is made to match one measured line of each element, which no shift depends on: Si 2p3/2 at 107.1 eV in SiH4 gas (our estimate from the 107.3 eV that Ozaki et al., 2016 give for Si 2p, which we take for the doublet's centre); Cl 2p3/2 at 207.39 eV in HCl gas (as given by Beach, 1985); C 1s at 290.84 eV in CH4 gas (as given by Wang and Chong, 2025); Hf 4f7/2 at 14.2 eV from the Fermi level in hafnium (as given by the X-Ray Data Booklet), with HSE06 made to match r²SCAN on HfCl4 gas instead; O 1s at 539.9 eV in H2O gas (as given by Ozaki et al., 2016). ", "known_errors": "Our lab check was on OH, water and small molecules on oxides, half of them on TiO₂. r²SCAN missed 14 measured shifts between two lines of one element in one sample by 0.30 eV on average, or 11% of their mean size (HSE06 by 0.31 eV and PBEsol by 0.29 eV), and by 1.1 at most, and had the right sign in 14 of the 14 of 0.2 eV or more. It missed 4 distances between lines of unlike elements by 0.34 eV on average, or 0.16% (HSE06 by 0.26 eV and PBEsol by 0.53 eV), and by 0.5 at most. That met our own marks. It had no case like this one, with such a species on this sort of substrate, so these values' errors may be larger. A transition metal's own line in a compound is less sure: r²SCAN missed 6 measured shifts of Ti, Cr, Fe and Co between gases by 0.45 eV on average, or 18% (HSE06 by 0.30 eV). The scale of Hf is set in a metallic crystal, and carries over to other materials less well. On such scales r²SCAN's binding energies of gases were off from measurements by -0.1 to +0.1 eV for Sn, -1.2 to -0.3 eV for Ti, -1.1 to -0.3 eV for Cr, +0.3 to +0.4 eV for Fe and +0.2 to +0.9 eV for Co (at most 0.3%), and no other element was tested. A distance between such a line and another element's has that error too, and shifts between like compounds should be surer. On the molecules by which we chose the PAW files, r²SCAN's shifts differed on average from those of all-electron PySCF, whose whole core relaxes, by 0.18 eV for Si (7%; 6 molecules; 0.11 eV in the final-state part alone), 0.09 eV for Cl (3%; 7 molecules; 0.03 eV in the final-state part alone), 0.05 eV for C (1%; 10 molecules; 0.03 eV in the final-state part alone), 0.04 eV for Hf (2%; 3 molecules; 0.25 eV in the final-state part alone) and 0.03 eV for O (2%; 8 molecules; 0.05 eV in the final-state part alone). In tests on a few insulators and semiconductors, a line moved by 0.03 eV on average and 0.16 at most with the holes twice as far apart, at the same coverage (21 holes, in PBEsol); by 0.03 eV on average and 0.10 at most with a thicker slab (9 holes, in PBEsol); by 0.01 eV on average and 0.08 at most with a finer k-mesh (15 holes, in PBEsol); by 0.03 eV on average and 0.13 at most with a cutoff of 600 eV and exact projectors (9 holes, in r²SCAN). Between our thin slabs of one compound, the distance of the substrate's own lines from each other varies by up to about 0.4 eV (0.7 in SrTiO₃). No shift of a surface species from a free molecule was checked against measurements, and such a one also has the error of the face's vacuum level. The lines are for this coverage, and include the field of the species in the other cells. In three PBEsol tests outside metals, a quarter of the coverage moved a line by 0.14 to 0.37 eV, or 14 to 27% of the species' change to the vacuum level. A line also depends on its structure: bonds 0.02 Å shorter moved one molecule's Hf 4f by 0.22 eV.", "not_calculated": "The lines of 1 further sort of atom in or beside the species.", "substrate": {"about": "Its own lines are of a hole on one atom near the clean slab's middle, which is only 6 Å under its outermost atoms, moved by their initial-state shifts to the mean of that element's atoms there.", "binding_energy_eV": {"Hf 4f7/2": {"r²SCAN": 20.53, "HSE06": 20.5, "PBEsol": 20.19}, "O 1s": {"r²SCAN": 534.35, "HSE06": 534.35, "PBEsol": 534.51}}, "standard_deviation_of_those_atoms'_levels_in_r²SCAN_eV": {"Hf": 0.2, "O": 0.3}, "electronic_permittivity_in_the_slab's_middle_in_r²SCAN": 4.4, "change_of_the_vacuum_level_from_the_clean_face's_in_r²SCAN_eV": 0.49}, "lines": [{"line": "Si 2p3/2", "atom": "Si1", "which_is": "Si in SiMeCl3, bonded to C and 3 Cl, and to O of the surface", "atoms_like_it_with_itself": 1, "bond_lengths_ang": {"C": [1.85], "Cl": [2.11, 2.29, 2.34], "surface O": [1.64]}, "height_over_the_clean_face's_outermost_heavy_atom_ang": 0.1, "binding_energy_eV": {"r²SCAN": 107.19, "HSE06": 107.31, "PBEsol": 107.0}, "shifts": [{"from": "free SiMeCl3's Si bonded to C and 3 Cl", "eV": {"r²SCAN": -1.96, "HSE06": -1.91, "PBEsol": -2.01}, "initial-state_part_in_r²SCAN_eV": -0.75, "final-state_part_in_r²SCAN_eV": -1.21}], "in_r²SCAN": {"bader_charge_without_and_with_the_hole_e": [2.89, 2.24], "species'_gain_of_bader_electrons_with_the_hole": 0.29, "correction_for_the_hole's_images_already_included_eV": 2.9}}, {"line": "Cl 2p3/2", "atom": "Cl2", "which_is": "Cl in SiMeCl3, bonded to Si, and to Hf of the surface", "atoms_like_it_with_itself": 2, "bond_lengths_ang": {"Si": [2.34], "surface Hf": [2.76]}, "height_over_the_clean_face's_outermost_heavy_atom_ang": 1.2, "binding_energy_eV": {"r²SCAN": 203.38, "HSE06": 203.39, "PBEsol": 203.4}, "shifts": [{"from": "free SiMeCl3's Cl bonded to Si", "eV": {"r²SCAN": -2.9, "HSE06": -2.89, "PBEsol": -2.86}, "initial-state_part_in_r²SCAN_eV": -1.51, "final-state_part_in_r²SCAN_eV": -1.39}], "in_r²SCAN": {"bader_charge_without_and_with_the_hole_e": [-0.74, 0.0], "species'_gain_of_bader_electrons_with_the_hole": 0.17, "correction_for_the_hole's_images_already_included_eV": 2.99}}, {"line": "C 1s", "atom": "C3", "which_is": "C in SiMeCl3, bonded to 3 H and Si", "atoms_like_it_with_itself": 1, "bond_lengths_ang": {"H": [1.09, 1.09, 1.09], "Si": [1.85]}, "height_over_the_clean_face's_outermost_heavy_atom_ang": 1.2, "binding_energy_eV": {"r²SCAN": 289.05, "HSE06": 289.11, "PBEsol": 289.06}, "shifts": [{"from": "free SiMeCl3's C bonded to 3 H and Si", "eV": {"r²SCAN": -1.85, "HSE06": -1.82, "PBEsol": -1.87}, "initial-state_part_in_r²SCAN_eV": -0.75, "final-state_part_in_r²SCAN_eV": -1.1}], "in_r²SCAN": {"bader_charge_without_and_with_the_hole_e": [-0.72, -1.42], "species'_gain_of_bader_electrons_with_the_hole": 0.12, "correction_for_the_hole's_images_already_included_eV": 3.04}}, {"line": "Cl 2p3/2", "atom": "Cl4", "which_is": "Cl in SiMeCl3, bonded to Si", "atoms_like_it_with_itself": 1, "bond_lengths_ang": {"Si": [2.11]}, "hydrogen_bonds": ["accepted from O, 2.20 Å from the H"], "height_over_the_clean_face's_outermost_heavy_atom_ang": 0.6, "binding_energy_eV": {"r²SCAN": 204.33, "HSE06": 204.35, "PBEsol": 204.29}, "shifts": [{"from": "free SiMeCl3's Cl bonded to Si", "eV": {"r²SCAN": -1.95, "HSE06": -1.92, "PBEsol": -1.97}, "initial-state_part_in_r²SCAN_eV": -0.7, "final-state_part_in_r²SCAN_eV": -1.25}], "in_r²SCAN": {"bader_charge_without_and_with_the_hole_e": [-0.75, 0.0], "species'_gain_of_bader_electrons_with_the_hole": 0.15, "correction_for_the_hole's_images_already_included_eV": 2.95}}, {"line": "Hf 4f7/2", "atom": "Hf5", "which_is": "surface Hf bonded to 6 O, and to Cl of the species", "atoms_like_it_with_itself": 1, "bond_lengths_ang": {"O": [2.01, 2.08, 2.09, 2.18, 2.19, 2.23], "species Cl": [2.76]}, "height_over_the_clean_face's_outermost_heavy_atom_ang": -1.4, "binding_energy_eV": {"r²SCAN": 21.25, "HSE06": 21.26, "PBEsol": 20.84}, "shifts": [{"from": "the substrate's own line", "eV": {"r²SCAN": 0.72, "HSE06": 0.77, "PBEsol": 0.65}, "initial-state_part_in_r²SCAN_eV": 0.46, "final-state_part_in_r²SCAN_eV": 0.26}], "in_r²SCAN": {"bader_charge_without_and_with_the_hole_e": [2.66, 2.8], "correction_for_the_hole's_images_already_included_eV": 2.69}}, {"line": "O 1s", "atom": "O6", "which_is": "surface O bonded to 2 Hf, and to Si of the species", "atoms_like_it_with_itself": 1, "bond_lengths_ang": {"Hf": [2.14, 2.23], "species Si": [1.64]}, "height_over_the_clean_face's_outermost_heavy_atom_ang": -1.3, "binding_energy_eV": {"r²SCAN": 535.87, "HSE06": 535.88, "PBEsol": 535.91}, "shifts": [{"from": "the substrate's own line", "eV": {"r²SCAN": 1.52, "HSE06": 1.53, "PBEsol": 1.4}, "initial-state_part_in_r²SCAN_eV": 0.97, "final-state_part_in_r²SCAN_eV": 0.55}], "in_r²SCAN": {"bader_charge_without_and_with_the_hole_e": [-1.5, -0.89], "correction_for_the_hole's_images_already_included_eV": 2.73}}, {"line": "O 1s", "atom": "O7", "which_is": "surface O bonded to H and 3 Hf", "atoms_like_it_with_itself": 1, "bond_lengths_ang": {"H": [0.98], "Hf": [2.09, 2.31, 2.36]}, "hydrogen_bonds": ["donated to Cl, 2.20 Å from the H"], "height_over_the_clean_face's_outermost_heavy_atom_ang": -2.5, "binding_energy_eV": {"r²SCAN": 536.76, "HSE06": 536.78, "PBEsol": 536.71}, "shifts": [{"from": "the substrate's own line", "eV": {"r²SCAN": 2.41, "HSE06": 2.44, "PBEsol": 2.19}, "initial-state_part_in_r²SCAN_eV": 1.59, "final-state_part_in_r²SCAN_eV": 0.82}], "in_r²SCAN": {"bader_charge_without_and_with_the_hole_e": [-1.38, -0.89], "correction_for_the_hole's_images_already_included_eV": 2.58}}, {"line": "Hf 4f7/2", "atom": "Hf8", "which_is": "surface Hf bonded to 7 O, and to Cl of the species", "atoms_like_it_with_itself": 1, "bond_lengths_ang": {"O": "2.04 to 2.36", "species Cl": [3.02]}, "height_over_the_clean_face's_outermost_heavy_atom_ang": -3.3, "binding_energy_eV": {"r²SCAN": 20.96, "HSE06": 20.96, "PBEsol": 20.57}, "shifts": [{"from": "the substrate's own line", "eV": {"r²SCAN": 0.44, "HSE06": 0.46, "PBEsol": 0.38}, "initial-state_part_in_r²SCAN_eV": 0.44, "final-state_part_in_r²SCAN_eV": 0.0}], "in_r²SCAN": {"bader_charge_without_and_with_the_hole_e": [2.64, 2.77], "correction_for_the_hole's_images_already_included_eV": 2.5}}], "agreement_of_the_functionals": {"shifts_whose_sign_they_agree_on": 8, "shifts_whose_sign_they_disagree_on": 0, "their_mean_span": "0.10 eV, or 6% of the shifts' mean size"}, "clean_face's_top_atoms'_binding_energies_in_r²SCAN_eV": ["O bonded to H and 2 Hf, 2.6 Å deep: 535.39", "O bonded to H and 2 Hf, 1.3 Å deep: 536.52", "Hf bonded to 6 O, 3.3 Å deep: 20.79", "O bonded to H and Hf, 1.5 Å deep: 535.20", "Hf bonded to 7 O, 3.3 Å deep: 20.74", "O bonded to 3 Hf, 3.4 Å deep: 534.43", "O bonded to 4 Hf, 3.5 Å deep: 533.94", "O bonded to 4 Hf, 3.2 Å deep: 534.44"], "structure": {"about": "In Å, with z along the outward normal. The atoms with lines are numbered, and the rest of the species and the slab's nearest atoms follow.", "cell_ang": [[11.045, 0.0, 0.0], [-0.301, 10.819, 0.0], [0.0, 0.0, 25.0]], "atoms": ["Si1 0.00 0.00 0.00", "Cl2 1.71 1.15 1.12", "C3 0.22 -1.46 1.13", "Cl4 -1.32 1.54 0.55", "Hf5 2.55 1.73 -1.45", "O6 0.89 0.24 -1.36", "O7 -0.97 1.85 -2.58", "Hf8 0.27 0.01 -3.40", "H -0.47 -2.27 0.91", "H 0.09 -1.14 2.16", "H 1.25 -1.80 1.03", "Cl -1.65 -0.94 -1.27", "H -1.19 1.83 -1.63", "O 3.71 2.83 -0.22", "O 2.22 -0.49 -3.73", "O 4.18 2.19 -2.66", "O -0.01 -2.04 -3.59", "Hf -2.50 1.89 -4.01", "O 1.54 1.97 -3.26", "O 0.44 0.78 -5.35", "O -1.66 -0.05 -4.34", "O 1.15 3.40 -1.27", "O 3.51 -0.21 -1.16", "Hf 0.35 3.65 -3.21", "H 1.10 -3.10 -1.16", "H 3.52 2.90 0.71", "H 4.06 1.72 -3.54", "O -1.19 3.57 -4.62", "H 4.39 -0.11 -0.79", "H 1.10 3.97 -0.50", "O -3.21 3.60 -2.97", "H 4.56 4.07 -1.00", "Hf 2.41 0.70 -5.75", "O 1.75 -3.22 -1.86", "Hf -1.89 -2.17 -4.58", "Hf 3.25 -1.79 -2.59"]}, "run_times": ["the ground state of a slab in VASP, in PBEsol and then r²SCAN and then HSE06, with its answer to a field (113 atoms): 2,051 s on 16 vCPUs (Intel Xeon).", "a core hole of a slab in VASP, in PBEsol and then r²SCAN and then HSE06, 8 runs (113 atoms): 1,252 to 2,246 s each on 16 vCPUs (AMD EPYC, Intel Xeon)."]}